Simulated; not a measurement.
{"formula": "Y2Cr2O7", "space_group": "C2/m", "property": "Bader charges", "method": {"name": "r²SCAN+U (U = 1 eV on Cr), with Bader's analysis of the density", "program": "our DFT code", "known_error": "In our tests on over 100 crystals, our DFT code's and VASP's mean charges of an element differed by 0.01 e in the median, and by about 0.3 e at most, in perchlorates, where our DFT code's match a calculation with all the electrons."}, "notes": ["Sites are numbered by element in the order of the structure's list, and are given only where an element's atoms differ by 0.05 e or more.", "A Bader charge is not an oxidation state: in a salt it's usually smaller, and in an alloy it also counts how the atoms share the space.", "Our own script averages the atoms' charges, and gives any maximum of the density on a bond between two like atoms of a non-metal or metalloid to those atoms.", "The remaining notes are on the crystal's structure and ground state.", "In our tests on oxides, the gap in r²SCAN with a U missed measured ones by 0.5 eV on average, and was about as often too wide as too narrow.", "r²SCAN+U can choose the wrong magnetic order, or give one to a crystal that really has none."], "values": {"mean_charges_e": {"Y": 2.28, "Cr": 2.05, "O": -1.24}, "charges_of_unlike_sites_e": {"O1": -1.12, "O2": -1.27, "O3": -1.25}, "mean_basin_volumes_Å3": {"Y": 13.1, "Cr": 8.0, "O": 16.3}}, "structure": {"cell": {"a": 6.769, "b": 9.311, "c": 5.052, "beta": 101.22}, "sites": [["Y", "4g", 0, 0.3083, 0], ["Cr", "4i", 0.2393, 0, 0.4044], ["O", "2c", 0, 0, 0.5], ["O", "4i", 0.4112, 0, 0.7214], ["O", "8j", 0.234, 0.1592, 0.2114]], "relaxed_in": "r²SCAN+U (U = 1 eV on Cr)", "starting_structure": "a calculated one from the Alexandria database"}, "ground_state": {"method": "r²SCAN+U", "program": "our DFT code", "energy_above_hull_meV_per_atom": 107, "magnetic_order": "antiferromagnetic"}, "notes_on_the_results": {"notes": ["The remaining notes are on the crystal's structure and ground state.", "Another structure of this formula, one built by analogy with a form of Y₂Mn₂O₇, in space group I4_1/a, lies 69 meV per atom below the crystal."]}, "run_times": {"this_property": ["Our DFT code, r²SCAN+U single point with Bader charges (22 atoms, 140 k-points, spin-polarised): 46 s on 16 vCPUs (Intel Xeon)."]}}